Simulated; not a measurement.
{"subject": "MgZnO₂ with In on 6.25% of the Zn sites (1.3×10²¹ cm⁻³)", "series": ["Dopants on 6.25% of the Zn sites of MgZnO₂ (1.3×10²¹ cm⁻³)", "In on Zn in MgZnO₂"], "host": {"name": "MgZnO₂", "space_group": "Pmc2_1", "conventional_vectors_ang": {"a": [-3.265, 0.0, 0.0], "b": [0.0, 5.614, 0.0], "c": [0.0, 0.0, -5.153]}, "about": "Its lattice was relaxed beforehand in our DFT code, with r²SCAN. It's an ordered model of an alloy whose real crystals are usually disordered.", "conduction_edge_at": "Γ", "valence_edge_at": "Γ"}, "cell": {"about": "One neutral dopant in a periodic cell with the undoped lattice, so the dopants form an ordered array, all of them substitutional, with no pairs, clusters or compensating defects. It doesn't show whether so much can be dissolved, or how much of it would be active in a real sample. In particular, one neutral dopant can't form a negative DX centre by taking another's electron.", "formula": "Mg16Zn15O32In", "nearest_dopants_apart_ang": 10.0, "vectors_ang": [[6.529, 5.614, 5.153], [-6.529, -5.614, 5.153], [6.529, -5.614, -5.153]]}, "structure": {"method": "r²SCAN in VASP 6.6.1 (our patched build), on a k-mesh of 3×3×3, through Γ, with our own optimiser. PBEsol first relaxed 6 starts with no symmetry in a cell of 64 atoms: the dopant on its site, with its neighbours moved out or in, with a bond broken in either of two ways, and shaken. r²SCAN then relaxed the lowest few there, each with the symmetry that it nearly had, and the best once more with no symmetry and a bond stretched. A form with less symmetry is taken only if it's lower by about 0.03 eV. In r²SCAN, a dopant whose valence differs from the replaced atom's began with a moment, and unless one is given lost it, or was lower without it. A hybrid's own relaxation, which wasn't run, might trap a carrier that this leaves free.", "site": "Zn site, beside 4 O", "point_group": "m", "keeps_the_site's_symmetry": true, "dopant's_move_ang": 0.04, "bonds_ang": ["O 2.071", "O 2.079", "O 2.079", "O 2.101"], "the_replaced_atom's_bonds_ang": ["O 1.972", "O 1.983", "O 1.983", "O 1.991"], "atoms_near_the_dopant_ang": ["In 0.000 0.000 0.000", "O 0.000 1.991 0.573", "O -1.714 -1.004 0.615", "O 1.713 -1.004 0.615", "O 0.000 -0.010 -2.101", "O 0.000 -0.004 3.051", "Mg -1.668 -0.939 2.603", "Mg 1.668 -0.939 2.603", "Zn 0.000 1.926 2.599", "Mg -1.654 -0.927 -2.679", "Zn 0.000 1.922 -2.661", "Mg 1.654 -0.927 -2.679", "Mg 1.659 2.853 -0.043", "Mg -1.660 2.853 -0.043", "Mg -1.659 -2.868 -0.046", "Mg 1.659 -2.868 -0.046", "Zn 3.316 0.011 -0.046", "Zn -3.316 0.011 -0.046", "O 0.000 -3.709 0.543", "O -1.634 -2.770 -2.012", "O 1.634 -2.770 -2.012", "O 3.252 1.887 0.546", "O -3.252 1.887 0.546", "O 3.247 -0.009 -2.028", "O -3.247 -0.009 -2.028", "O -1.624 2.843 -2.009", "O 1.624 2.843 -2.009"]}, "lattice_strain": {"method": "r²SCAN in VASP 6.6.1 (our patched build): the doped cell's stress, less the undoped cell's and corrected for the plane waves' cutoff and the forces left on its atoms, over the host's stiffness. This is the strain that would free the cell, to first order, averaged over the dopant's orientations. It includes the free carriers' own effect. The bands below are at the undoped lattice, and the gap's further change is the undoped host's under this strain, in r²SCAN.", "known_error": "Against measured lattices, for 17 dopants in Si, Ge, diamond, GaAs, GaSb and two oxides, the median error in the strain over the dopants' density was 0.25 Å³, or 9%, with every sign right, which passed our check. In those oxides, Nb's in SrTiO₃ was 1% too large, and Sn's in In₂O₃ 37% too small. It has no layered host.", "mean_linear_strain_percent": 0.47, "by_axis_percent": {"along a": 0.426, "along b": 0.528, "along c": 0.457}, "linear_strain_over_the_dopants'_density_ang3": 3.55, "gap's_further_change_eV": -0.046}, "bands": {"method": "Each method is a self-consistent run in VASP 6.6.1 (our patched build) on the structure above, with a Gaussian smearing of 0.08 eV and no spin–orbit coupling. Our own script unfolds its orbitals by projecting them on the host's Bloch states. A doped cell's band edge is where most of the weight of the host's edge state has gone, so the dopant's own states may lie in the gap beyond it. Where the dopant splits degenerate states, an edge or valley is the mean of those that fold onto one k-point of the cell. Changes are from the same cell with no dopant, and an edge's own shift is against the mean potential at the cores of the host's atoms beyond the dopant's neighbours. A share on an atom is that of the weight within all the atoms' spheres. Carriers count as free where over half of their orbital (or 35%, if that gives a whole number of them) lies on the host's few states nearest the edge, or nearly all on its nearest dozen, and the edge itself holds some. Two filled orbitals that share one such state evenly count as one. The plane waves reach 430 eV, with the PAW files In_d_GW, Mg_GW, O_GW and Zn_GW. The undoped host's Fermi surface for that many carriers comes from fine k-meshes of its primitive cell, in the same method, at 0 K, and gives the rigid bands' values. The unfolded band's shift and slope at one pair of k-points then give the values with the dopant, and those with the same carriers in a uniform background in its place. Those points lie away from the array's Bragg planes, on HSE06's surface for the nearest of 0.5, 1, 2 or 3 carriers in the cell. An ordered array also slows an orbital just by mixing in the host's states that it folds nearby, as a random alloy wouldn't. So the slope is divided by that which the same mixture of up to 14 of the nearest would have in the rigid bands. The Fermi level and the edges keep the array's repulsion between those states, except among nearly level ones, whose mean is taken. The optical mass is ne²/ε₀ωp², with ωp unscreened, so a measured plasma edge lies lower by about √ε∞. It has no enhancement by phonons. None of these functionals has the carriers' dynamical screening, which narrows a real doped crystal's gap, and only the hybrid has part of their exchange. The absorption edge is the lowest vertical transition that the carriers don't block, whether or not it's allowed, with no excitons or band tails. The band that holds no carriers is taken to shift as its edge does. The array folds host states near the conduction edge onto each other, and the dopant's self-consistent potential mixes them. The scattering potential is the root-mean-square matrix element between those that first become nearly level, about 1.26 eV from the edge and 0.74 Å⁻¹ apart, times the cell's volume. Where a second band is nearly level at the same wavevector, the mean includes the element with it too, which may be zero by symmetry. In the Born approximation the rate of scattering between them goes as its square. It isn't a mobility, and says nothing of scattering between other states. It's left out where the dopant mixes them strongly with further levels.", "known_error": "The masses missed our check against measured plasma energies: for 10 pairs of host and dopant, HSE06's median error was 32%, and the meta-GGAs' 19 to 34%. In HSE06, Mo in In₂O₃ got no mass, and counts as a miss. P in Ge was within 1%, Sn in In₂O₃ about 10% too light, C in GaAs 45% too heavy, and Nb in SrTiO₃ 65% too light. Two labs' masses for Al in ZnO themselves differ by a factor of 1.8. The rise of the absorption edge, or of the Fermi level over the valence edge, missed our check: for 10 donors in oxides and GaN, HSE06's was always above the measured one, by a median of 0.24 eV, or 82%, and the meta-GGAs' by 0.23 to 0.29 eV. It had the right order in 39 of the 41 pairs of one lab's samples that differ by over 0.05 eV. The gap's narrowing by carriers missed our check: for Si in β-Ga₂O₃ and Zn in GaAs, HSE06 gave only about 12% of that inferred from measurements, and the meta-GGAs about 5%. In our tests on F in ZnO and Al in Si, a cutoff of 620 eV with finer grids moved the meta-GGAs' change of gap, Fermi level and mass by at most 1%. For Al in 54 atoms of Si, a finer k-mesh moved HSE06's by 3%, 1% and under 1%. The array's shape matters. For 147 dopants in two shapes of cell, scaled to one concentration, r²SCAN's change of gap differed by a median of 0.012 eV (28% of it), and for one in ten by over 0.04 eV, or more than its own size. Between two shapes of cell, for 120 donors and acceptors in r²SCAN, the dopant's effect on the Fermi level differed by a median of 0.006 eV (2% of its depth), and for one in ten by over 0.04 eV (9%). Its effect on the mass differed by under 4% of the mass for nine in ten.", "HSE06, a screened hybrid": {"k_mesh": "2×2×2, shifted off Γ", "spin": "It was run without spin.", "outcome": "Each dopant gives 1 free electron to the host's conduction band, or 1.3×10²¹ cm⁻³.", "undoped_gap_eV": 3.844, "gap_change_eV": -0.329, "conduction_edge": {"shift_eV": -0.38, "weight_kept_percent": 96, "on_the_dopant_percent": 11.0}, "valence_edge": {"shift_eV": -0.051, "weight_kept_percent": 95, "on_the_dopant_percent": 0.1}, "free_electrons": {"with_the_dopant": {"fermi_level_above_the_conduction_edge_eV": 1.033, "fermi_level_above_the_valence_edge_eV": 4.548, "absorption_edge's_rise_eV": 0.717, "optical_mass_in_electron_masses": 0.484, "unscreened_plasma_energy_eV": 1.94}, "undoped_in_a_uniform_background": {"gap_change_eV": -0.164, "fermi_level_above_the_conduction_edge_eV": 1.144, "absorption_edge's_rise_eV": 0.993, "optical_mass_in_electron_masses": 0.473, "unscreened_plasma_energy_eV": 1.96}, "undoped_with_rigid_bands": {"fermi_level_above_the_conduction_edge_eV": 1.103, "absorption_edge's_rise_eV": 1.116, "optical_mass_in_electron_masses": 0.488, "optical_mass_by_axis": {"along a": 0.479, "along b": 0.496, "along c": 0.488}, "unscreened_plasma_energy_eV": 1.93, "states_at_the_fermi_level_per_eV_cm3": 2.2e+21}}, "band_at_the_fermi_surface": {"slope_over_the_undoped_band's": 1.01, "with_only_the_seven_nearest_put_down_to_the_array": 0.99, "with_the_array's_own_slowing": 0.81, "weight_kept_percent": 80, "on_the_dopant_percent": 18.0, "mostly_in_its_shell": "s", "on_the_replaced_atom_when_undoped_percent": 1.9}, "scattering_potential_for_electrons_eV_ang3": 190.0}, "r²SCAN, a meta-GGA": {"k_mesh": "3×3×3, through Γ", "spin": "It was run without spin.", "outcome": "Each dopant gives 1 free electron to the host's conduction band, or 1.3×10²¹ cm⁻³.", "undoped_gap_eV": 2.658, "gap_change_eV": -0.19, "conduction_edge": {"shift_eV": -0.234, "weight_kept_percent": 96, "on_the_dopant_percent": 12.0}, "valence_edge": {"shift_eV": -0.044, "weight_kept_percent": 95, "on_the_dopant_percent": 0.1}, "free_electrons": {"with_the_dopant": {"fermi_level_above_the_conduction_edge_eV": 1.003, "fermi_level_above_the_valence_edge_eV": 3.471, "absorption_edge's_rise_eV": 0.823, "optical_mass_in_electron_masses": 0.52, "unscreened_plasma_energy_eV": 1.87}, "undoped_in_a_uniform_background": {"gap_change_eV": -0.03, "fermi_level_above_the_conduction_edge_eV": 1.101, "absorption_edge's_rise_eV": 1.082, "optical_mass_in_electron_masses": 0.504, "unscreened_plasma_energy_eV": 1.9}, "undoped_with_rigid_bands": {"fermi_level_above_the_conduction_edge_eV": 1.096, "absorption_edge's_rise_eV": 1.106, "optical_mass_in_electron_masses": 0.505, "optical_mass_by_axis": {"along a": 0.496, "along b": 0.516, "along c": 0.505}, "unscreened_plasma_energy_eV": 1.9, "states_at_the_fermi_level_per_eV_cm3": 2.3e+21}, "rigid_bands'_change_with_spin_orbit_coupling": {"fermi_level's_depth_eV": 0.0, "optical_mass_percent": 0}}, "band_at_the_fermi_surface": {"slope_over_the_undoped_band's": 0.97, "with_only_the_seven_nearest_put_down_to_the_array": 0.96, "with_the_array's_own_slowing": 0.79, "weight_kept_percent": 80, "on_the_dopant_percent": 19.0, "mostly_in_its_shell": "s", "on_the_replaced_atom_when_undoped_percent": 1.9}, "scattering_potential_for_electrons_eV_ang3": 160.0}, "TASK, a meta-GGA made for band gaps": {"k_mesh": "3×3×3, through Γ", "spin": "It was run without spin.", "outcome": "Each dopant gives 1 free electron to the host's conduction band, or 1.3×10²¹ cm⁻³.", "undoped_gap_eV": 3.779, "gap_change_eV": -0.297, "conduction_edge": {"shift_eV": -0.339, "weight_kept_percent": 94, "on_the_dopant_percent": 13.0}, "valence_edge": {"shift_eV": -0.042, "weight_kept_percent": 95, "on_the_dopant_percent": 0.1}, "free_electrons": {"with_the_dopant": {"fermi_level_above_the_conduction_edge_eV": 0.873, "fermi_level_above_the_valence_edge_eV": 4.354, "absorption_edge's_rise_eV": 0.584, "optical_mass_in_electron_masses": 0.536, "unscreened_plasma_energy_eV": 1.84}, "undoped_in_a_uniform_background": {"gap_change_eV": -0.095, "fermi_level_above_the_conduction_edge_eV": 1.032, "absorption_edge's_rise_eV": 0.945, "optical_mass_in_electron_masses": 0.511, "unscreened_plasma_energy_eV": 1.89}, "undoped_with_rigid_bands": {"fermi_level_above_the_conduction_edge_eV": 1.021, "absorption_edge's_rise_eV": 1.029, "optical_mass_in_electron_masses": 0.515, "optical_mass_by_axis": {"along a": 0.502, "along b": 0.531, "along c": 0.513}, "unscreened_plasma_energy_eV": 1.88, "states_at_the_fermi_level_per_eV_cm3": 2.3e+21}}, "band_at_the_fermi_surface": {"slope_over_the_undoped_band's": 0.96, "with_only_the_seven_nearest_put_down_to_the_array": 0.94, "with_the_array's_own_slowing": 0.68, "weight_kept_percent": 69, "on_the_dopant_percent": 22.0, "mostly_in_its_shell": "s", "on_the_replaced_atom_when_undoped_percent": 2.1}, "scattering_potential_for_electrons_eV_ang3": 220.0, "notes": ["The mass with the dopant is rough, and may change much with the cell, since the band keeps only 69% of its weight at the sampled k-points."]}, "LAK, a meta-GGA made for gaps and bonding": {"k_mesh": "3×3×3, through Γ", "spin": "It was run without spin.", "outcome": "Each dopant gives 1 free electron to the host's conduction band, or 1.3×10²¹ cm⁻³.", "undoped_gap_eV": 2.852, "gap_change_eV": -0.179, "conduction_edge": {"shift_eV": -0.222, "weight_kept_percent": 96, "on_the_dopant_percent": 12.0}, "valence_edge": {"shift_eV": -0.043, "weight_kept_percent": 94, "on_the_dopant_percent": 0.1}, "free_electrons": {"with_the_dopant": {"fermi_level_above_the_conduction_edge_eV": 0.989, "fermi_level_above_the_valence_edge_eV": 3.662, "absorption_edge's_rise_eV": 0.819, "optical_mass_in_electron_masses": 0.519, "unscreened_plasma_energy_eV": 1.88}, "undoped_in_a_uniform_background": {"gap_change_eV": -0.011, "fermi_level_above_the_conduction_edge_eV": 1.086, "absorption_edge's_rise_eV": 1.083, "optical_mass_in_electron_masses": 0.504, "unscreened_plasma_energy_eV": 1.9}, "undoped_with_rigid_bands": {"fermi_level_above_the_conduction_edge_eV": 1.084, "absorption_edge's_rise_eV": 1.092, "optical_mass_in_electron_masses": 0.505, "optical_mass_by_axis": {"along a": 0.496, "along b": 0.513, "along c": 0.505}, "unscreened_plasma_energy_eV": 1.9, "states_at_the_fermi_level_per_eV_cm3": 2.3e+21}}, "band_at_the_fermi_surface": {"slope_over_the_undoped_band's": 0.97, "with_only_the_seven_nearest_put_down_to_the_array": 0.96, "with_the_array's_own_slowing": 0.79, "weight_kept_percent": 80, "on_the_dopant_percent": 19.0, "mostly_in_its_shell": "s", "on_the_replaced_atom_when_undoped_percent": 2.0}, "scattering_potential_for_electrons_eV_ang3": 170.0}, "agreement": "The methods agree on the number of free carriers. At the undoped lattice the gap narrows in HSE06, r²SCAN, TASK and LAK. Against the rigid bands', the optical mass changes by no more than 8% in HSE06, r²SCAN, TASK and LAK."}, "run_times": ["PBEsol relaxation of a doped cell in VASP, 6 runs (64 atoms): 256 to 433 s each on 8 vCPUs (AMD EPYC, Intel Xeon).", "r²SCAN relaxation of a doped cell in VASP, 2 runs (64 atoms): 1,553 to 2,518 s each on 32 vCPUs (AMD EPYC).", "r²SCAN bands of the doped cell in VASP (64 atoms): 710 s on 32 vCPUs (Intel Xeon).", "r²SCAN bands of the undoped cell in VASP (64 atoms): 362 s on 32 vCPUs (Intel Xeon).", "r²SCAN bands of the undoped cell with carriers in a uniform background in VASP (64 atoms): 513 s on 32 vCPUs (Intel Xeon).", "TASK bands of the doped cell in VASP (64 atoms): 553 s on 32 vCPUs (AMD EPYC).", "TASK bands of the undoped cell in VASP (64 atoms): 498 s on 32 vCPUs (AMD EPYC).", "TASK bands of the undoped cell with carriers in a uniform background in VASP (64 atoms): 613 s on 32 vCPUs (AMD EPYC).", "LAK bands of the doped cell in VASP (64 atoms): 628 s on 32 vCPUs (AMD EPYC).", "LAK bands of the undoped cell in VASP (64 atoms): 369 s on 32 vCPUs (AMD EPYC).", "LAK bands of the undoped cell with carriers in a uniform background in VASP (64 atoms): 473 s on 32 vCPUs (AMD EPYC).", "HSE06 bands of the doped cell in VASP (64 atoms): 3,506 s on 32 vCPUs (AMD EPYC).", "HSE06 bands of the undoped cell in VASP (64 atoms): 3,772 s on 32 vCPUs (Intel Xeon).", "HSE06 bands of the undoped cell with carriers in a uniform background in VASP (64 atoms): 2,348 s on 32 vCPUs (AMD EPYC).", "r²SCAN stress of the doped cell in VASP (64 atoms): 916 s on 16 vCPUs (AMD EPYC).", "r²SCAN stress of the undoped cell in VASP (64 atoms): 757 s on 16 vCPUs (AMD EPYC)."]}